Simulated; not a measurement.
{"formula": "InTa0.5Nb0.5O4", "space_group": "P2/c", "property": "random alloy", "of": {"alloy": "InTa1-xNbxO4", "x": 0.5}, "method": {"name": "r²SCAN on a special quasirandom cell of 120 atoms, at 0 K and without the entropy of mixing; the gap is HSE06's without spin–orbit coupling, self-consistent on one k-point, plus what a dense mesh adds in the end members, and with degenerate band edges averaged", "program": "The DFT code, and icet 4.0 for the arrangement", "known_error": "In our tests on 35 oxides of early transition metals to which it gave over 4 eV, HSE06's gap was always wider than the measured one, mostly an edge of absorption, by 1.0 eV on average; in 15 alloys, mostly of tetrahedral semiconductors, its bowing was 0.2 eV off on average."}, "notes": ["A point with no name holds a band edge of an end member, and in the alloy may lie on a valley's slope.", "In our tests two codes' mixing energies differed by up to 1.3 meV per atom, which here would be 0.03 eV in the interaction parameter.", "The distances are means over each shared site's 6 nearest atoms.", "Coordinates of k are in the reciprocal axes of the conventional cell."], "structure": {"cell": {"a": 4.85, "b": 5.798, "c": 5.161, "beta": 91.18}, "sites": [["In", "2e", 0, 0.1791, 0.25], [{"Ta": 0.5, "Nb": 0.5}, "2f", 0.5, 0.6756, 0.25], ["O", "4g", 0.2404, 0.1196, 0.599], ["O", "4g", 0.2854, 0.3971, 0.0625]], "relaxed_in": "r²SCAN", "starting_structure": "one between the relaxed InTaO4 and InNbO4, both begun in the structure of InTaO4, which is a measured one from the Crystallography Open Database"}, "values": {"band_gap_eV": 4.96, "band_gap_with_spin_orbit_eV": 4.96, "gap_type": "indirect", "valence_top_at": "near k = (0.33, 0, −0.26)", "conduction_bottom_at": "near k = (0.13, 0, 0.45)", "least_direct_gap_eV": 5.13, "gaps_to_the_conduction_edge_at_other_points_eV": {"near k = (0.23, 0, −0.4)": 5.06, "zone-boundary point k = (0, 0.5, 0)": 5.07, "near k = (0.04, 0.5, −0.13)": 5.1, "near k = (0.27, 0.5, −0.36)": 5.21}, "bowing_at_this_x_eV": 0.41, "end_members_gaps_in_this_structure_eV": {"InTaO4": 5.32, "InNbO4": 4.81}, "mixing_energy_meV_per_atom": -0.1, "interaction_parameter_eV_per_shared_site": -0.001, "formation_energy_eV_per_atom": -2.571, "density_g_per_cm3": 7.23, "volume_Å3_per_atom": 12.09, "volume_above_vegards_law_percent": 0.0, "mean_nearest_neighbour_distances_Å": {"Ta–O": 2.0, "Nb–O": 2.01}}, "ground_state": {"method": "r²SCAN", "program": "dft", "energy_above_hull_meV_per_atom": 0}, "notes_on_the_results": {"notes": ["The structure is the supercell's average, in InTaO4's symmetry, and the atoms lie up to 0.02 Å from its sites. A learned potential took the relaxation's first steps, and DFT finished it.", "The formation energy is relative to tetragonal In, bcc Nb, bcc Ta and O₂ molecules."]}, "run_times": {"this_property": ["r²SCAN single point, 3 runs (12 atoms): from 5 s (48 k-points) to 14 s (72 k-points, spin-polarised) on 4 vCPUs (Intel Xeon), summing to 30 s.", "r²SCAN relaxation (12 atoms, 72 k-points, 6 steps): 8 s on 4 vCPUs (Intel Xeon).", "r²SCAN single point with band energies (12 atoms, 72 k-points, bands at 149 k-points): 15 s on 16 vCPUs (Intel Xeon).", "r²SCAN single point with band energies, 2 runs (12 atoms, 72 k-points): 6 s (bands at 20 k-points) and 7 s (bands at 21 k-points) on 4 vCPUs (Intel Xeon).", "r²SCAN+SOC single point with band energies (12 atoms, 48 k-points, bands at 16 k-points): 6 s on 16 vCPUs (AMD EPYC).", "The learned potential PET-MAD, first guess at the structure, which DFT may not use (12 atoms): 9 s on 4 vCPUs (AMD EPYC).", "r²SCAN single point, 4 runs (12 atoms): from 8 s (80 k-points) to 19 s (72 k-points, spin-polarised) on 4 vCPUs, summing to 55 s.", "r²SCAN relaxation (12 atoms, 72 k-points, 6 steps): 27 s on 4 vCPUs (Intel Xeon).", "r²SCAN relaxation (120 atoms, 2×2×2 k-mesh, 4 steps): 1.9 min on 16 vCPUs (Intel Xeon).", "r²SCAN single point with band energies, 2 runs: 8 s (12 atoms, 72 k-points, bands at 149 k-points) and 41 s (120 atoms, 1 k-point, bands at 7 k-points) on 16 vCPUs (Intel Xeon).", "r²SCAN single point with band energies, 4 runs (12 atoms): from 9 s (72 k-points, bands at 20 k-points) to 13 s (72 k-points, bands at 60 k-points) on 4 vCPUs (Intel Xeon), summing to 40 s.", "The learned potential PET-MAD, relaxations of the shaken end members, with the choice of their supercell (120 atoms): 50 s on 4 vCPUs (AMD EPYC).", "HSE06 single point with band energies, 4 runs (12 atoms, bands at 7 k-points): from 12 s (36 k-points) to 24 s (10 k-points) on 16 vCPUs (Intel Xeon), summing to 73 s.", "icet and the learned potential PET-MAD, search for a special quasirandom structure, and its relaxation to start DFT from (120 atoms): 35 s on 4 vCPUs (AMD EPYC).", "r²SCAN+SOC single point with band energies, 2 runs (12 atoms, 10 k-points, bands at 7 k-points): 15 s each on 4 vCPUs (Intel Xeon).", "HSE06 single point with unfolded bands (120 atoms, 1 k-point, bands at 7 k-points): 75 min on 16 vCPUs (Intel Xeon).", "Together these used 21 vCPU-hours.", "Of these, the runs added for a random alloy's supercell (methods run: r²SCAN, a learned potential, HSE06, r²SCAN+SOC) used 21 vCPU-hours.", "A calculation may also rest on runs that weren't added for it.", "Its runs, timed or not, include those on its pure end members."]}}